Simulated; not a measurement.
{"formula": "TlCoMnCl6", "space_group": "P1", "property": "refractive index and optical absorption", "method": {"name": "r²SCAN+U+rVV10 by independent particles, moved to HSE06's gap, without excitons, local fields, phonons or spin–orbit coupling", "program": "dft", "known_error": "We have no test on magnets, and in our tests on 54 other crystals with direct gaps over 1.2 eV, it missed the refractive index measured below the gap by 3% on average."}, "notes": ["HSE06 can hold up moments and open a false gap in a compound that is really a metal, as many with one d electron or a mixed valence are.", "The onsets share the error of HSE06's gap. In our tests on 44 magnetic insulators of 3d metals, HSE06 missed the measured gap, mostly an edge of absorption, by 0.7 eV on average, and was usually too wide.", "Coordinates of k are in the reciprocal axes of the conventional cell.", "The remaining notes are on the crystal's structure and ground state.", "In our tests on five chlorides and bromides, the gap in r²SCAN with a U was up to 1.5 eV too narrow.", "r²SCAN+U+rVV10 can choose the wrong magnetic order, or give one to a crystal that really has none."], "caution": "Some of these results are doubtful; see the notes after them.", "values": {"refractive_index_at_long_wavelengths": 2.24, "electronic_permittivity": 5.0, "refractive_index_at_589_nm": 2.02, "refractive_index_at_589_nm_by_polarisation": {"at 30° from c": 1.76, "at 12° from b": 2.06, "at 34° from a": 2.22}, "birefringence_at_long_wavelengths": 0.364, "birefringence_at_589_nm": 0.455, "abbe_number": null, "onset_of_direct_absorption_at_1_per_μm_eV": 1.21, "onset_above_band_gap_eV": 0.13, "onset_of_direct_absorption_at_10_per_μm_eV": 1.38, "direct_absorption_at_589_nm_per_μm": 7.8, "efficiency_of_an_ideal_solar_cell_0.5_μm_thick_by_direct_absorption_percent": 28.3}, "structure": {"cell": {"a": 6.229, "b": 6.237, "c": 6.838, "alpha": 90.57, "beta": 91.43, "gamma": 117.88}, "sites": [["Tl", "1a", 0, 0, 0], ["Co", "1a", 0.3311, 0.6817, 0.4998], ["Mn", "1a", 0.6691, 0.3354, 0.5027], ["Cl", "1a", 0.0042, 0.6257, 0.2833], ["Cl", "1a", 0.3701, 0.9946, 0.7202], ["Cl", "1a", 0.3781, 0.365, 0.3029], ["Cl", "1a", 0.6319, 0.6199, 0.7044], ["Cl", "1a", 0.6383, 0.0039, 0.3122], ["Cl", "1a", 0.9971, 0.3699, 0.6948]], "relaxed_in": "r²SCAN+U+rVV10 (U = 2.3 eV on Co and 1.7 eV on Mn)", "starting_structure": "a calculated one from the Alexandria database"}, "ground_state": {"method": "r²SCAN+U+rVV10", "program": "dft", "energy_above_hull_meV_per_atom": 77, "magnetic_order": "ferrimagnetic", "kind_of_order_is_decided_in_this_method": false}, "notes_on_the_results": {"notes": ["Every transition is moved up by 0.82 eV, which makes the least direct gap 1.21 eV, as in HSE06. The band gap in HSE06 is 1.08 eV, and without a phonon or the flip of a spin nothing is absorbed between the two.", "The transition across r²SCAN+U+rVV10's least direct gap, at the zone-boundary point k = (0.5, −0.5, 0), is weak: its Kane energy 2|p|²/m is 0.27 eV, as a mean over polarisations. No transition at that point up to 3.0 eV higher has a mean Kane energy of 1 eV.", "The polarisations' onsets lie close together: their spread, from where one reaches 1 per μm to where all do, is 0.08 eV.", "Up to 8 eV, the mean ε₂, smoothed by 0.1 eV, has peaks of 5.0 at 1.5 eV, 1.6 at 2.5 eV, 1.0 at 3.5 eV and 3.7 at 7.2 eV.", "Light of 589 nm lies above the direct gap, so the index there is the real part of a complex one, which we haven't tested and which can change fast with the wavelength. The mean index rises by 0.2524 from 656 to 486 nm, for an Abbe number of 4.0, which doesn't count, since the crystal absorbs at or near those wavelengths.", "Sunlight (AM1.5G) offers 44.5 mA/cm² above the band gap of 1.08 eV, of which a film 500 nm thick on a mirror, with no reflection at its front, absorbs 39.1 by direct transitions. With only the radiative loss of a perfect absorber with that gap, a film's efficiency would be 28.3%. That is as uncertain as the absorption near the edge.", "The shift exceeds the gap that it corrects, so the strength of the absorption near the edge is uncertain. Where that absorption is strong, the index is uncertain too, even at long wavelengths. In a magnet one shift for all transitions is crude, and those within an ion's own shell, which colour many such crystals, are missing. If p, d or f levels of Tl form a band edge, spin–orbit coupling mixes them, which can brighten a weak or forbidden transition, though not one that parity forbids.", "The remaining notes are on the crystal's structure and ground state.", "The crystal's structure is within 0.1 Å of space group C2.", "The magnetic order is undecided, since the lowest states are too close to rank with confidence.", "The gap depends on the order: in r²SCAN+U+rVV10 and on the same k-points, another state, with opposed spins and no net moment, has a gap that is 0.17 eV wider."]}, "run_times": {"this_property": ["HSE06 single point with band energies (9 atoms, 48 k-points, bands at 9 k-points, spin-polarised): 2.5 min on 16 vCPUs (Intel Xeon).", "r²SCAN+U+rVV10 single point with independent-particle optics (9 atoms, 192 k-points, 97 bands, k·p interpolation between the k-points, spin-polarised): 1.8 min on 16 vCPUs (Intel Xeon).", "r²SCAN+U+rVV10 single point with independent-particle optics (9 atoms, 192 k-points, 1 k-point for the optics, 22 empty bands, spin-polarised): 3.4 min on 16 vCPUs (Intel Xeon).", "Together these used 2.1 vCPU-hours."]}}